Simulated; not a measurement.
{"material": "amorphous As₄₃Si₈Se₂₆.₉S₂₂.₁", "family": "chalcogenide glasses", "design": {"Ge": 0, "As": 43, "Sb": 0, "Si": 8, "Ga": 0, "chalcogens": {"Se": 55, "S": 45}}, "nominal_atomic_percent": {"As": 43, "Si": 8, "Se": 26.95, "S": 22.05}, "method": "A learned potential (a NEP fitted to r²SCAN-D3) cooled 16 melts of about 400 atoms from 1400 K at 0.5 K/ps in LAMMPS. The melts were cooled under 0.1 GPa, which was then released. The densities and neighbours are the potential's, at 300 K, over the 16 that stayed amorphous. The mean coordination counts an atom's neighbours, which lie within 1.18 times the sum of the covalent radii. The neighbours are counted in the same way. The rest are means over small cells, which the potential quenched faster. r²SCAN-D3 in the DFT code relaxed the atoms without spin, in a cell whose volume the potential had set, and HSE06 was run on the result. A gap lies between a cell's highest filled and lowest empty levels at Γ. The gap without tail states leaves about four orbitals per hundred atoms out of each band. The formation energy is from the elements' crystals, with no correction. The quench is many orders of magnitude faster than any real melt's, and the glass has no hydrogen or pores, so a deposited film may be denser or lighter. This composition may crystallise or unmix when it is really melted. In tests r²SCAN-D3 lowered the potential's resting cells by 20 to 75 meV/atom, so the potential's structures are approximate.", "check_against_measurements": {"summary": "This method's density was compared with 44 bulk chalcogenide glasses. It was 5% low on average and 12% low at worst, and a change between any two was off by 4.4% (root mean square). Between like glasses of one series it did no better than keeping the volume of an atom constant. The error follows the composition, for a reason that is unchecked. Ge–As–Se glasses with at most 25% Ge and at least 60% Se were 6 to 10% too light and GeS₂ 12%, while selenides with 33 to 40% Ge were within 2%, glasses with Ga within about 3%, and tellurides 0 to 5% too light. The number density is the same quantity over the known mean mass, so it has the same errors. No deposited film was compared, and nor was any gap, formation energy or coordination number.", "properties": {"density": {"bar": "met", "least_change_taken_as_resolved": "13%"}, "number density": {"bar": "met", "least_change_taken_as_resolved": "13%"}}}, "density_g_per_cm3": {"mean": 3.542, "standard_error": 0.012}, "atoms_per_nm3": {"mean": 33.955, "standard_error": 0.112}, "mean_coordination": {"mean": 2.598, "standard_error": 0.002}, "formation_energy_ev_per_atom": {"mean": -0.128, "standard_error": 0.005}, "r2scan_gap_ev": {"mean": 1.126, "standard_error": 0.169}, "r2scan_gap_without_tail_states_ev": {"mean": 1.889, "standard_error": 0.05}, "hse06_gap_ev": {"mean": 1.512, "standard_error": 0.203}, "hse06_gap_without_tail_states_ev": {"mean": 2.391, "standard_error": 0.058}, "each_glass_density_g_per_cm3": [3.478, 3.535, 3.519, 3.564, 3.526, 3.527, 3.615, 3.569, 3.564, 3.482, 3.664, 3.523, 3.549, 3.514, 3.523, 3.519], "neighbours": {"As": {"As": {"number": 1.471, "distance_angstrom": 2.515}, "Si": {"number": 0.002, "distance_angstrom": 2.514}, "S": {"number": 0.523, "distance_angstrom": 2.283}, "Se": {"number": 1.016, "distance_angstrom": 2.424}}, "Si": {"As": {"number": 0.01, "distance_angstrom": 2.514}, "Si": {"number": 0.008, "distance_angstrom": 2.616}, "S": {"number": 2.691, "distance_angstrom": 2.142}, "Se": {"number": 1.301, "distance_angstrom": 2.285}}, "S": {"As": {"number": 1.02, "distance_angstrom": 2.283}, "Si": {"number": 0.977, "distance_angstrom": 2.142}}, "Se": {"As": {"number": 1.62, "distance_angstrom": 2.424}, "Si": {"number": 0.386, "distance_angstrom": 2.285}, "Se": {"number": 0.003, "distance_angstrom": 2.385}}}, "small_cells": {"asked": 6, "relaxed": 6, "with_hse06": 6, "whose_relaxation_ended_early": 0, "with_crystalline_order": 0}, "run_times": ["a learned potential's quench at 0.5 K/ps in LAMMPS, 4 melts to a run, 4 runs (400 to 401 atoms): 7,707 to 7,886 s each on 4 vCPUs (AMD EPYC).", "a learned potential's quench of 6 small cells in LAMMPS (78 atoms): 260 s on 4 vCPUs (AMD EPYC).", "r²SCAN-D3 relaxation, 6 runs (78 to 80 atoms): 137 to 705 s each on 16 vCPUs (AMD EPYC, Intel Xeon).", "r²SCAN-D3 single point, 6 runs (78 to 80 atoms): 8 to 18 s each on 16 vCPUs (AMD EPYC, Intel Xeon).", "HSE06 single point, 6 runs (78 to 80 atoms): 29 to 44 s each on 16 vCPUs (AMD EPYC, Intel Xeon)."]}